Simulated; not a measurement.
{"formula": "CdMnAl4Se8", "space_group": "P-4", "property": "refractive index and optical absorption", "method": {"name": "r²SCAN+rVV10 by independent particles, moved to HSE06's gap, without excitons, local fields, phonons or spin–orbit coupling", "program": "dft", "known_error": "We have no test on magnets, and in our tests on 54 other crystals with direct gaps over 1.2 eV, it missed the refractive index measured below the gap by 3% on average."}, "notes": ["In a magnet one shift for all transitions is crude, and those within an ion's own shell, which colour many such crystals, are missing.", "The onsets share the error of HSE06's gap. In our tests on eight chalcogenides of divalent manganese, HSE06 missed the measured gap by 0.3 eV on average, and was about 1 eV too narrow in the one oxide.", "The remaining notes are on the crystal's structure and ground state.", "Without a U, the gap in r²SCAN+rVV10 of a compound with moments on an open d shell can be several times too narrow.", "r²SCAN+rVV10 can choose the wrong magnetic order, or give one to a crystal that really has none."], "caution": "Some of these results are doubtful; see the notes after them.", "structure": {"cell": {"a": 5.725, "c": 10.726}, "sites": [["Cd", "1a", 0, 0, 0], ["Mn", "1d", 0.5, 0.5, 0.5], ["Al", "1b", 0, 0, 0.5], ["Al", "1c", 0.5, 0.5, 0], ["Al", "2g", 0, 0.5, 0.2517], ["Se", "4h", 0.2357, 0.2411, 0.6323], ["Se", "4h", 0.2632, 0.7269, 0.861]], "relaxed_in": "r²SCAN+rVV10", "starting_structure": "a calculated one, made by putting other elements into a structure from the Materials Project or the Crystallography Open Database and relaxing it with the learned potential PET-OMat"}, "values": {"refractive_index_at_long_wavelengths": 2.34, "electronic_permittivity": 5.49, "refractive_index_at_589_nm": 2.46, "refractive_index_at_589_nm_by_polarisation": {"across c": 2.46, "along c": 2.45}, "birefringence_at_long_wavelengths": 0.015, "birefringence_at_589_nm": 0.017, "abbe_number": 16, "onset_of_direct_absorption_at_1_per_μm_eV": 3.36, "onset_above_band_gap_eV": 0.18, "onset_of_direct_absorption_at_10_per_μm_eV": 4.06, "direct_absorption_at_589_nm_per_μm": 0, "efficiency_of_an_ideal_solar_cell_0.5_μm_thick_by_direct_absorption_percent": 1.9}, "ground_state": {"method": "r²SCAN+rVV10", "program": "dft", "energy_above_hull_meV_per_atom": 0, "magnetic_order": "antiferromagnetic"}, "notes_on_the_results": {"notes": ["Every transition is moved up by 0.65 eV, which makes the least direct gap 3.25 eV, as in HSE06. The band gap in HSE06 is 3.18 eV, and without phonons nothing is absorbed between the two.", "The transition across r²SCAN+rVV10's least direct gap is weak: its Kane energy 2|p|²/m is 0.91 eV, as a mean over polarisations (0.00 across c and 2.7 along c). The first transition at that point whose mean Kane energy is 1 eV or more lies 0.06 eV higher.", "Some polarisation reaches 1 per μm at 3.30 eV, and at 3.42 eV all of them do, a spread of 0.12 eV. By axis, it is first reached at 3.39 eV across c and 3.30 eV along c.", "Up to 10 eV, the mean ε₂, smoothed by 0.1 eV, has a peak of 10 at 6.8 eV.", "Sunlight (AM1.5G) offers 1.1 mA/cm² above the band gap of 3.18 eV, of which a film 500 nm thick on a mirror, with no reflection at its front, absorbs 0.7 by direct transitions. With only the radiative loss of a perfect absorber with that gap, a film's efficiency would be 1.9%.", "The order of its spins splits polarisations that the given structure makes alike, so the spread of the onsets is unsure, and the birefringence may owe something to that order."]}, "run_times": {"this_property": ["HSE06 single point with band energies (28 atoms, 12 k-points, bands at 7 k-points, spin-polarised): 2.4 min on 32 vCPUs (AMD EPYC).", "r²SCAN+rVV10 single point with independent-particle optics (28 atoms, 64 k-points, 313 bands, k·p interpolation between the k-points, spin-polarised): 4.9 min on 16 vCPUs (Intel Xeon).", "r²SCAN+rVV10 single point with independent-particle optics (28 atoms, 64 k-points, 1 k-point for the optics, 66 empty bands, spin-polarised): 95 s on 16 vCPUs (AMD EPYC).", "Together these used 3.0 vCPU-hours."]}}